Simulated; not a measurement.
{"formula": "C5H12ClN", "space_group": "P2_1/c", "property": "refractive index and optical absorption", "method": {"name": "r²SCAN+rVV10 by independent particles, moved to HSE06's gap, without excitons, local fields, phonons or spin–orbit coupling", "program": "dft", "known_error": "In our tests on three crystals of molecules or rare-gas atoms the refractive index was 6 to 9% too high, partly because their relaxed cells are denser than the measured ones."}, "notes": ["Local fields, which are strong in a molecule or a molecular ion, would lower the index most along its bonds, and can halve the birefringence.", "The onsets rest on HSE06's gap, which is too narrow in such crystals, and leave out excitons, which lower a real edge and so take back much of that error, or reverse it. In our two tests, that gap lay 0.3 and 0.4 eV above the measured edge of absorption.", "Coordinates of k are in the reciprocal axes of the conventional cell.", "The remaining notes are on the crystal's structure and ground state.", "In a crystal of molecules, the gap in r²SCAN+rVV10 was typically 35 to 45% narrower than by G₀W₀ in our tests."], "structure": {"cell": {"a": 13.556, "b": 5.845, "c": 8.433, "beta": 98.5}, "sites": [["C", "4e", 0.0795, 0.1128, 0.328], ["C", "4e", 0.165, 0.0916, 0.2351], ["C", "4e", 0.164, 0.621, 0.6361], ["C", "4e", 0.2345, 0.2445, 0.7435], ["C", "4e", 0.3235, 0.2423, 0.6591], ["H", "4e", 0.0081, 0.1084, 0.248], ["H", "4e", 0.0786, -0.0314, 0.4106], ["H", "4e", 0.0834, 0.2297, 0.8979], ["H", "4e", 0.0968, 0.624, 0.5459], ["H", "4e", 0.1591, 0.7715, 0.7117], ["H", "4e", 0.2276, 0.0971, 0.8198], ["H", "4e", 0.2292, 0.6425, 0.5759], ["H", "4e", 0.3256, 0.1123, 0.079], ["H", "4e", 0.3279, 0.0837, 0.5916], ["H", "4e", 0.4182, 0.0986, 0.3455], ["H", "4e", 0.4224, 0.1119, 0.8522], ["H", "4e", 0.4796, 0.2456, 0.2196], ["N", "4e", 0.4171, 0.2465, 0.2778], ["Cl", "4e", 0.4035, 0.7441, 0.4263]], "relaxed_in": "r²SCAN+rVV10", "starting_structure": "a measured one from the Crystallography Open Database"}, "values": {"refractive_index_at_long_wavelengths": 1.63, "electronic_permittivity": 2.67, "refractive_index_at_589_nm": 1.65, "refractive_index_at_589_nm_by_polarisation": {"at 19° from c": 1.58, "along b": 1.69, "at 10° from a": 1.7}, "birefringence_at_long_wavelengths": 0.106, "birefringence_at_589_nm": 0.117, "abbe_number": 43, "onset_of_direct_absorption_at_1_per_μm_eV": 5.93, "onset_above_band_gap_eV": 0.0, "onset_of_direct_absorption_at_10_per_μm_eV": 5.95, "direct_absorption_at_589_nm_per_μm": 0, "efficiency_of_an_ideal_solar_cell_0.5_μm_thick_by_direct_absorption_percent": 0.0}, "ground_state": {"method": "r²SCAN+rVV10", "program": "dft", "energy_above_hull_meV_per_atom": 97, "magnetic_order": "none"}, "notes_on_the_results": {"notes": ["Every transition is moved up by 0.96 eV, which makes the least direct gap 5.93 eV, as in HSE06. That is also its band gap.", "The transition across r²SCAN+rVV10's least direct gap, at the zone-boundary point k = (0.5, 0.5, 0), is allowed: its Kane energy 2|p|²/m is 1.61 eV, as a mean over polarisations. Several states lie at each end, and the Kane energy is summed over those at one end.", "Some polarisation reaches 1 per μm at 5.93 eV, and at 6.18 eV all of them do, a spread of 0.25 eV. The first polarisation lies along b and the last perpendicular to the ab plane, 90° apart.", "Up to 13 eV, the mean ε₂, smoothed by 0.1 eV, has peaks of 3.5 at 6.3 eV, 2.7 at 9.9 eV and 3.0 at 12.3 eV.", "The remaining notes are on the crystal's structure and ground state.", "Its volume ends 10% smaller than in the measured structure from which it began. The calculation leaves out thermal and zero-point expansion."]}, "run_times": {"this_property": ["HSE06 single point with band energies (76 atoms, 12 k-points, bands at 6 k-points): 33 s on 32 vCPUs (Intel Xeon).", "r²SCAN+rVV10 single point with independent-particle optics (76 atoms, 32 k-points, 16-point k-mesh for the optics, 258 bands, k·p interpolation between the k-points): 64 s on 16 vCPUs (Intel Xeon).", "r²SCAN+rVV10 single point with independent-particle optics (76 atoms, 32 k-points, 1 k-point for the optics, 118 empty bands): 34 s on 16 vCPUs (Intel Xeon).", "Together these used 44 vCPU-minutes."]}}